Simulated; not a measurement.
{"formula": "La3Mg4Zn4", "space_group": "Immm", "property": "surface energy and work function", "of": {"face": "(0 0 1)", "terminations": ["half a plane of La, with 2 Mg at 1.00 Å beneath it as cut", "half a plane of La, with LaZn2 at 1.63 Å beneath it as cut"]}, "method": {"name": "r²SCAN on a slab", "program": "dft", "known_error": "In our r²SCAN tests, work functions were 0.2 eV too low on average and up to 0.7 (37 faces of 16 crystals), and five elements' mean surface energies within 21% of measurement; compounds' are untested."}, "notes": ["The surface stress is rough: in our test on one face of a metal, it went from 0.8 to 1.9 N/m with the mesh and the thickness.", "The cut leaves half of one plane on each side, and a face that ends in a whole plane can have very different values.", "The cut breaks 19.6 La–Mg (3.47 to 3.78 Å), 11.2 La–Zn (3.18 to 3.37 Å), 5.6 Mg–Zn (2.78 Å) and 1.4 La–La (3.26 Å) bonds per nm², for the two new faces together.", "The slab's two sides differ, so its energy and stress are their means, and any pair of numbers is in the order of the terminations.", "The slab is bare and stoichiometric. A learned potential (PET-OMat) chose its cut and starting positions, from which r²SCAN relaxed it, with its middle held. A reconstruction may have been missed, and no other thickness was tried."], "caution": "The crystal's structure or ground state is in some doubt; see the notes after the results.", "values": {"mean_surface_energy_J_per_m2": 0.94, "work_function_eV": [2.98, 2.97], "mean_tensile_surface_stress_averaged_over_directions_N_per_m": 0.6, "outer_atoms_move_out_from_slab_middle_A": [{"La": -0.14}, {"La": -0.07}]}, "structure": {"cell": {"a": 4.555, "b": 7.84, "c": 14.853}, "sites": [["La", "2a", 0, 0, 0], ["La", "4j", 0.5, 0, 0.3903], ["Mg", "8l", 0, 0.3091, 0.3232], ["Zn", "4h", 0, 0.1921, 0.5], ["Zn", "4i", 0, 0, 0.2272]], "relaxed_in": "r²SCAN", "starting_structure": "a calculated one from the Alexandria database", "slab": {"atoms": 44, "thickness_A": 14.9, "surface_cell": {"a": 4.55, "b": 15.68, "gamma": 90.0}}}, "ground_state": {"method": "r²SCAN", "program": "dft", "energy_above_hull_meV_per_atom": 55, "magnetic_order": "none", "kind_of_order_is_decided_in_this_method": false}, "notes_on_the_results": {"notes": ["Another cut of this face gives 0.91 J/m², as the mean of its two sides.", "The remaining notes are on the crystal's structure and ground state.", "The magnetic order is undecided, since the lowest states are too close to rank with confidence."]}, "run_times": {"this_property": ["The learned potential PET-OMat, first guess at the structure, which DFT may not use (11 atoms): 12 s on 4 vCPUs (AMD EPYC).", "The learned potential PET-OMat, screening and relaxations of candidate slabs, 3 runs (at most 112 atoms): from 47 s (1 face) to 5.1 min (13 faces) on 16 vCPUs (AMD EPYC), summing to 6.9 min.", "r²SCAN relaxation in a fixed cell, 4 runs (cell with vacuum): from 87 s (22 atoms, 40 k-points, 4 steps) to 16 min (44 atoms, 24 k-points, 4 steps) on 16 vCPUs, summing to 37 min.", "r²SCAN single point, 8 runs: from 66 s (11 atoms, 805 k-points) to 6.0 min (44 atoms, 48 k-points, cell with vacuum) on 16 vCPUs, summing to 19 min.", "Together these used 17 vCPU-hours.", "These runs were for 4 cuts of its faces together."]}}